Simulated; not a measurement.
{"material": "bilayer FePSe₃", "family": "van der Waals bilayers", "design": {"layer": "FePSe3"}, "method": "The DFT code. r²SCAN+rVV10 with PAW at 500 eV (700 eV for the lattice) and 0.1 eV of Gaussian smearing, on two layers in about 14 Å or more of vacuum. The lattice and atoms are relaxed, and again with the layers pressed up to 1.2 Å closer, and the lower minimum is kept. Then one layer is moved in steps of 0.1 to 0.25 Å, and the planes of atoms are nudged. Band gaps are found on a k-mesh, where any spin–orbit shift is r²SCAN's, and any shift to HSE06 is interpolated from a mesh that may be coarser.", "check_against_measurements": {"summary": "Against the shear modes of few-layer graphene, hBN and 18 stacks of chalcogenides, measured by Raman scattering or pump and probe, the mean shear stiffness was 38% off in a change between two of them, and it met the check's bar only without Bi₂Te₃ (Zhao et al., 2014), which had been set aside beforehand. It was too low in every case, and by 26 to 62% in the tellurides, among them MnBi₂Te₄ (Bartram et al., 2022), the only magnet or ternary, and one crystal's softer direction was threefold off (Froehlicher et al., 2017). Against breathing modes the normal stiffness was too low in 17 of 20 crystals, and most of its error is from Bi₂Te₃ and MnBi₂Te₄, whose measurements others contradict. The gap was 0.15 Å wider on average than 26 bulk crystals' (Crystallography Open Database), or 0.08 Å without the four whose outermost atoms are pnictogens. The work of separation missed its bar, and at 0.19 J/m² off in a change did no better than predicting none.", "properties": {"shear stiffness": {"bar": "met", "least_change_taken_as_resolved": "40%"}, "normal stiffness": {"bar": "missed, with an error in a change of 76% on all 20 crystals, against a bar of 28%, and 104% for predicting no change", "least_change_taken_as_resolved": "80%"}, "gap between the layers": {"bar": "missed, with an error in a change of 0.33 Å, against a bar of 0.15, and 0.64 for predicting no change", "least_change_taken_as_resolved": "0.35 Å"}}, "failed": {"work of separation": "an error in a change of 0.19 J/m², against a bar of 0.10 and 0.19 for predicting no change"}}, "no_result": "The electrons did not reach self-consistency.", "run_times": ["a step, with no result, 2 runs: 551 to 2,357 s each on 16 vCPUs (Intel Xeon)."]}